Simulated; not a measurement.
{"formula": "PrRuSi2", "space_group": "P2_1/m", "property": "shifts of the vibrations at Γ with pressure", "method": {"name": "harmonic modes at Γ, from force constants by perturbation theory in r²SCAN, in cells with 2% less and more volume, with the shape and atoms relaxed", "program": "Our DFT code, with our own scripts for the modes and their slopes", "known_error": "In our only test on a metal, Sb, the slope was nearly twice the measured one, while in 14 insulators without moments, half of 62 measured slopes, all under 10 cm⁻¹ per GPa, were met within 0.4."}, "notes": ["A Grüneisen parameter is −d ln ν/d ln V, and a slope is that times the frequency over the bulk modulus, both at zero pressure and 0 K.", "In our tests, two codes' Grüneisen parameters differed by up to 0.15 for lines above 170 cm⁻¹, and mostly by up to 0.4 for those from 90 to 150, and none under 90 was compared. For a line near 90 cm⁻¹ that pressure softens fast, they were −5.9 and −4.4.", "In our tests on 20 non-magnetic metals in r²SCAN, 1.5 times the k-points along each axis changed the highest line's Grüneisen parameter by 3% or less in 18, and by 10 and 14% in the other two.", "The cell's angles change too, so the axes' changes needn't add up to the volume's.", "The k-points can move a metal's low modes far: in our tests a denser mesh raised one by half in one metal, and made a large imaginary one real in another.", "Our tests of these vibrations against measurement had no crystal with a partly filled 4f shell in the core.", "The remaining notes are on the crystal's structure and ground state.", "Pr is calculated as trivalent, with its 4f electrons held in the core, so their moment and levels are left out. Its PAW file is pslibrary's, regenerated with an added f projector that was set by agreement with VASP."], "caution": "Some of these results are doubtful; see the notes after them.", "values": {"highest_mode_slope_cm-1_per_GPa": 5.0, "highest_mode_gruneisen_parameter": 1.53, "least_gruneisen_parameter_of_modes_from_50_cm-1": 0.83, "modes": [{"frequency_cm-1": 96, "symmetry": "Ag", "allowed_in": "Raman", "gruneisen_parameter": 2.0, "slope_cm-1_per_GPa": 1.5, "kinetic_energy_and_motion": "Pr 94%"}, {"frequency_cm-1": 103, "symmetry": "Bu", "allowed_in": "infrared", "gruneisen_parameter": 1.0, "slope_cm-1_per_GPa": 0.8, "kinetic_energy_and_motion": "Ru 44%, Pr 40%, Si 17%"}, {"frequency_cm-1": 107, "symmetry": "Bg", "allowed_in": "Raman", "gruneisen_parameter": 1.9, "slope_cm-1_per_GPa": 1.6, "kinetic_energy_and_motion": "Pr 98%"}, {"frequency_cm-1": 112, "symmetry": "Au", "allowed_in": "infrared", "gruneisen_parameter": 1.1, "slope_cm-1_per_GPa": 1.0, "kinetic_energy_and_motion": "Ru 48%, Pr 40%"}, {"frequency_cm-1": 142, "symmetry": "Ag", "allowed_in": "Raman", "gruneisen_parameter": 1.5, "slope_cm-1_per_GPa": 1.7, "kinetic_energy_and_motion": "Pr 97%"}, {"frequency_cm-1": 161, "symmetry": "Bu", "allowed_in": "infrared", "gruneisen_parameter": 1.5, "slope_cm-1_per_GPa": 1.8, "kinetic_energy_and_motion": "Pr 50%, Ru 41%"}, {"frequency_cm-1": 177, "symmetry": "Bg", "allowed_in": "Raman", "gruneisen_parameter": 1.35, "slope_cm-1_per_GPa": 1.8, "kinetic_energy_and_motion": "Ru 91%"}, {"frequency_cm-1": 186, "symmetry": "Ag", "allowed_in": "Raman", "gruneisen_parameter": 1.12, "slope_cm-1_per_GPa": 1.6, "kinetic_energy_and_motion": "Ru 85%"}, {"frequency_cm-1": 207, "symmetry": "Ag", "allowed_in": "Raman", "gruneisen_parameter": 1.29, "slope_cm-1_per_GPa": 2.1, "kinetic_energy_and_motion": "Ru 78%, Si 20%"}, {"frequency_cm-1": 216, "symmetry": "Au", "allowed_in": "infrared", "gruneisen_parameter": 1.08, "slope_cm-1_per_GPa": 1.8, "kinetic_energy_and_motion": "Si 88%"}, {"frequency_cm-1": 220, "symmetry": "Ag", "allowed_in": "Raman", "gruneisen_parameter": 1.14, "slope_cm-1_per_GPa": 1.9, "kinetic_energy_and_motion": "Si 71%, Ru 24%"}, {"frequency_cm-1": 231, "symmetry": "Bu", "allowed_in": "infrared", "gruneisen_parameter": 1.69, "slope_cm-1_per_GPa": 3.0, "kinetic_energy_and_motion": "Si 86%"}, {"frequency_cm-1": 287, "symmetry": "Ag", "allowed_in": "Raman", "gruneisen_parameter": 0.83, "slope_cm-1_per_GPa": 1.8, "kinetic_energy_and_motion": "Si 99%"}, {"frequency_cm-1": 291, "symmetry": "Bg", "allowed_in": "Raman", "gruneisen_parameter": 3.02, "slope_cm-1_per_GPa": 6.8, "kinetic_energy_and_motion": "Si 97%"}, {"frequency_cm-1": 299, "symmetry": "Bu", "allowed_in": "infrared", "gruneisen_parameter": 1.8, "slope_cm-1_per_GPa": 4.1, "kinetic_energy_and_motion": "Si 87%; stretches Ru–Si"}, {"frequency_cm-1": 333, "symmetry": "Au", "allowed_in": "infrared", "gruneisen_parameter": 1.65, "slope_cm-1_per_GPa": 4.2, "kinetic_energy_and_motion": "Si 82%, Ru 18%; stretches Ru–Si"}, {"frequency_cm-1": 342, "symmetry": "Bu", "allowed_in": "infrared", "gruneisen_parameter": 0.96, "slope_cm-1_per_GPa": 2.5, "kinetic_energy_and_motion": "Si 86%; stretches Ru–Si"}, {"frequency_cm-1": 363, "symmetry": "Ag", "allowed_in": "Raman", "gruneisen_parameter": 1.7, "slope_cm-1_per_GPa": 4.7, "kinetic_energy_and_motion": "Si 94%; stretches Ru–Si"}, {"frequency_cm-1": 385, "symmetry": "Bu", "allowed_in": "infrared", "gruneisen_parameter": 1.52, "slope_cm-1_per_GPa": 4.5, "kinetic_energy_and_motion": "Si 79%, Ru 21%; stretches Ru–Si"}, {"frequency_cm-1": 415, "symmetry": "Bg", "allowed_in": "Raman", "gruneisen_parameter": 1.89, "slope_cm-1_per_GPa": 6.0, "kinetic_energy_and_motion": "Si 93%; stretches Ru–Si"}, {"frequency_cm-1": 421, "symmetry": "Ag", "allowed_in": "Raman", "gruneisen_parameter": 1.53, "slope_cm-1_per_GPa": 5.0, "kinetic_energy_and_motion": "Si 93%; stretches Ru–Si"}], "bulk_modulus_GPa": 130, "percent_change_of_axes_for_1_percent_of_volume": {"a": 0.25, "b": 0.44, "c": 0.31}}, "structure": {"cell": {"a": 4.494, "b": 4.101, "c": 8.317, "beta": 102.31}, "sites": [["Pr", "2e", 0.09, 0.25, 0.2015], ["Ru", "2e", 0.3804, 0.25, 0.6114], ["Si", "2e", 0.4624, 0.25, 0.9072], ["Si", "2e", 0.8307, 0.25, 0.5066]], "relaxed_in": "r²SCAN", "starting_structure": "a measured one from the Crystallography Open Database"}, "ground_state": {"method": "r²SCAN", "program": "our DFT code", "energy_above_hull_meV_per_atom": 0, "magnetic_order_without_4f_moments": "none"}, "notes_on_the_results": {"notes": ["If it's really a metal, free electrons largely hide the infrared lines.", "A separate calculation of its harmonic spectrum, by frozen waves, found no imaginary mode at its own wavevectors.", "The remaining notes are on the crystal's structure and ground state.", "Learned potentials relaxed some other structures of this formula and put them higher, and DFT didn't calculate them, so one may still be lower."]}, "run_times": {"this_property": ["Our DFT code, r²SCAN relaxation in a fixed cell, 9 runs (8 atoms, 594 k-points): from 14 s (4 steps) to 39 s (3 steps) on 16 vCPUs, summing to 3.6 min.", "Our DFT code, r²SCAN DFPT Γ-point phonons with their ground state, 3 runs (8 atoms, 594 k-points): 11 to 12 min each on 16 vCPUs (Intel Xeon), summing to 35 min.", "Together these used 10 vCPU-hours."]}}